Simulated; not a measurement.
{"formula": "TiV2Ru", "space_group": "Immm", "property": "relaxed structure and formation energy", "method": {"name": "r²SCAN", "program": "dft", "known_error": "On alloys and other crystals with few anions or none in our tests, it missed measured formation enthalpies by 0.05 eV per atom and volumes by 1.5% on average. Its competing phases and elements may have used any of our builds. Put on one zero, their energies agreed within 0.13 meV per atom in nine of ten, but about one magnetic run in fifty ended in another state."}, "notes": ["A learned potential took the relaxation's first steps, and DFT finished it. No distortion of lower symmetry was looked for, except any that an order of spins or orbitals brings, so the crystal may be unstable against one.", "The hull is built from a list of measured and predicted phases of these elements, in the same method. Most of those were relaxed by a learned potential and then loosely by DFT, which in a few left the potential's cell as it was.", "In our tests the cohesive energies of 22 transition metals missed by 0.4 eV per atom on average, and a compound carries its elements' errors in proportion.", "The states at the Fermi level are averaged over about 0.1 eV.", "The formation energy is relative to ω-Ti (lower in r²SCAN than its usual form), bcc V and hcp Ru.", "Our list of phases has no other structure of this formula, so none was compared."], "structure": {"cell": {"a": 3.01, "b": 4.148, "c": 8.911}, "sites": [["Ti", "2a", 0, 0, 0], ["V", "4j", 0.5, 0, 0.2582], ["Ru", "2c", 0.5, 0.5, 0]], "relaxed_in": "r²SCAN", "before_relaxation": {"source": "a calculated one from the Alexandria database", "space_group": "Immm", "cell": {"a": 3.024, "b": 4.184, "c": 8.936}, "sites": [["Ti", "2a", 0, 0, 0], ["V", "4j", 0.5, 0, 0.2576], ["Ru", "2c", 0.5, 0.5, 0]]}}, "values": {"formation_energy_eV_per_atom": -0.402, "energy_above_hull_meV_per_atom": 17, "cohesive_energy_eV_per_atom": 5.48, "band_gap_eV": 0.0, "states_at_fermi_level_per_eV_per_atom": 0.56, "unenhanced_sommerfeld_coefficient_mJ_per_K2_per_mol_of_atoms": 1.31, "density_g_per_cm3": 7.49, "volume_Å3_per_atom": 13.91, "magnetic_order": "none", "dimensions_of_bonding": 3, "is_polar": false, "nearest_neighbours_Å": {"Ti–Ru": 2.56, "V–V": 2.57}, "neighbours": {"Ti": "4 Ru at 2.56 Å, 8 V (4 at 2.75 and 4 at 2.99 Å) and 2 Ti at 3.01 Å", "V": "6 V (4 at 2.57 and 2 at 3.01 Å), 4 Ru (2 at 2.63 and 2 at 3.10 Å) and 4 Ti (2 at 2.75 and 2 at 2.99 Å)", "Ru": "4 Ti at 2.56 Å, 8 V (4 at 2.63 and 4 at 3.10 Å) and 2 Ru at 3.01 Å"}, "lowest_mixture_of_other_formulas": [{"formula": "V7Ru", "space_group": "I4/mmm", "share_of_atoms": 0.444, "formation_energy_eV_per_atom": -0.198, "structure_is_from": "Alexandria"}, {"formula": "TiRu", "space_group": "Pm-3m", "share_of_atoms": 0.278, "formation_energy_eV_per_atom": -0.839, "structure_is_from": "the Materials Project"}, {"formula": "Ti2V2Ru", "space_group": "I4/mmm", "share_of_atoms": 0.278, "formation_energy_eV_per_atom": -0.356, "structure_is_from": "Alexandria"}], "energy_above_that_mixture_meV_per_atom": 17}, "notes_on_the_results": {"notes": ["No lower state came from starting with parallel or opposed spins."]}, "run_times": {"relaxation_and_ground_state": ["The learned potential PET-OMat, first guess at the structure, which DFT may not use (4 atoms): 10 s on 4 vCPUs (AMD EPYC).", "r²SCAN single point, 11 runs: from 5 s (4 atoms, 560 k-points, light settings) to 20 s (8 atoms, 288 k-points, spin-polarised, light settings) on 4 vCPUs (AMD EPYC), summing to 2.1 min.", "r²SCAN relaxation (4 atoms, 648 k-points, 7 steps): 13 s on 4 vCPUs (AMD EPYC).", "r²SCAN relaxation (4 atoms, 3,888 k-points, 7 steps): 20 s on 16 vCPUs (AMD EPYC).", "r²SCAN single point with band energies (4 atoms, 960 k-points, bands at 596 k-points): 13 s on 4 vCPUs (AMD EPYC).", "Together these used 16 vCPU-minutes."]}}